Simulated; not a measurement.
{"formula": "CuNiSnO4", "space_group": "Imma", "property": "orbital make-up of the electronic states", "method": {"name": "r²SCAN+U (U = 3 eV on Cu and 2.4 eV on Ni), with Löwdin's projections of the states", "program": "our DFT code", "known_error": "In our tests on eleven compounds of Cr to Ni, VASP's U, which acts on other orbitals than our DFT code's, gave the d states 1 to 9 points more of the valence edge, in one made the lowest empty state another band's, and moved the d states' centre up by up to 0.4 eV and the anion's p down by up to 0.6 in the five where those were compared, while another choice of orbitals often changes a share by 10 to 60% of itself."}, "notes": ["Our DFT code projects the states on free atoms' orbitals, made orthogonal by Löwdin's method, and our own script averages over energy, so counts and shares are approximate.", "A shell's centre is the mean energy of the middle 80% of its filled states, over all its element's atoms, and its marks are the means around their 10% and 90% points. Its count includes its share of the bonds, so a formally empty shell has one too.", "What a shell has below the lowest energy that is counted, as in the 2s bands of N, O and F, is left out, so its count can be short.", "Energies are from the valence-band top, and states are counted down to −12 eV, or −17 for Sn 5s. A shell may have gaps between its marks, so its centre is a mean and needn't be a level. Weight in a distant band can pull a mark far out, and the centre too.", "The U lowers the filled states of the shell that it acts on and raises the empty ones, so these figures depend on its size.", "The shares of the highest filled and the lowest empty state are means over any states that are degenerate with them. Those within 0.3 eV can differ, since a flatter band nearby can outweigh that state.", "The rest of the states lies in shells that aren't named, such as most elements' outer s, or in no orbital, as between the atoms. Most metals' empty p shells aren't projected on, so their neighbours' counts and shares take in part of that weight.", "These states are calculated without spin–orbit coupling, which would split Sn 5p.", "The remaining notes are on the crystal's structure and ground state.", "In our tests on ten oxides and oxychlorides of divalent Cu, the gap in r²SCAN with a U missed measured ones by 0.4 eV on average, and was from 1.0 too narrow to 0.4 too wide.", "r²SCAN+U can choose the wrong magnetic order, or give one to a crystal that really has none.", "Where Cu is beyond divalent, the gap and the moments can be false: r²SCAN with a U gave both to LaCuO₃, whose films are paramagnetic metals (Wang et al., arXiv:2504.07369, 2025)."], "caution": "The crystal's structure or ground state is in some doubt; see the notes after the results.", "values": {"filled_shells": {"Cu 3d": {"electrons_per_atom": 9.2, "centre_eV": -4.1, "lower_mark_eV": -6.0, "upper_mark_eV": -1.9}, "Ni 3d": {"electrons_per_atom": 8.2, "centre_eV": -2.75, "lower_mark_eV": -5.5, "upper_mark_eV": -1.1}, "Sn 5s": {"electrons_per_atom": 0.7, "centre_eV": -7.21, "lower_mark_eV": -7.9, "upper_mark_eV": -4.0}, "Sn 5p": {"electrons_per_atom": 0.9, "centre_eV": -4.94, "lower_mark_eV": -6.4, "upper_mark_eV": -2.6}, "O 2p": {"electrons_per_atom": 5.1, "centre_eV": -3.46, "lower_mark_eV": -6.3, "upper_mark_eV": -1.2}}, "shares_within_0.3_eV_of_the_valence_band_top_percent": {"O 2p": 71, "Ni 3d": 24, "Cu 3d": 3, "the rest": 2}, "shares_within_0.3_eV_of_the_conduction_band_bottom_percent": {"Cu 3d": 71, "O 2p": 21, "Ni 3d": 2, "Sn 5s": 1, "Sn 5p": 1, "the rest": 4}, "shares_of_the_highest_filled_state_percent": {"O 2p": 73, "Ni 3d": 24, "Cu 3d": 2, "the rest": 1}, "shares_of_the_lowest_empty_state_percent": {"Cu 3d": 78, "O 2p": 11, "Sn 5s": 2, "the rest": 8}}, "structure": {"cell": {"a": 6.118, "b": 6.34, "c": 8.102}, "sites": [["Cu", "4e", 0, 0.25, 0.6439], ["Ni", "4c", 0.25, 0.25, 0.25], ["Sn", "4a", 0, 0, 0], ["O", "8h", 0, 0.0294, 0.2508], ["O", "8i", 0.2237, 0.25, -0.0066]], "relaxed_in": "r²SCAN+U (U = 3 eV on Cu and 2.4 eV on Ni)", "starting_structure": "a calculated one from the Alexandria database"}, "ground_state": {"method": "r²SCAN+U", "program": "our DFT code", "energy_above_hull_meV_per_atom": 87, "magnetic_order": "antiferromagnetic"}, "notes_on_the_results": {"notes": ["The remaining notes are on the crystal's structure and ground state.", "The electrons with a U may settle in several states, and this is the lowest that a search found in this cell."]}, "run_times": {"this_property": ["Our DFT code, r²SCAN+U single point with density of states (28 atoms, 100 k-points, 567-point k-mesh for the density of states, spin-polarised): 1.8 min on 16 vCPUs (AMD EPYC)."]}}